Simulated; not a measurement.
{"formula": "BaCo2(PO4)2", "space_group": "R-3", "property": "magnetic ordering temperature, exchange couplings and magnons", "method": {"name": "r²SCAN+U (U = 2.3 eV on Co) fit to collinear orders' energies, with a classical Monte Carlo", "program": "The DFT code and UppASD 6.0.2", "known_error": "On oxides and fluorides with a U it was mostly too low, and came within a quarter of the measured ordering temperature for 7 of 9 in our first test but only 1 of 11 in a second, where it gave 0.1 to 2 times the measured one, and it was far too high for a ferromagnetic iodide."}, "notes": ["These values belong to the calculated collinear order, which may well not be the real one, and another order would have others.", "The couplings are from the energies of collinear orders, with the relaxed crystal held. 11 runs were made, in cells of up to 26 atoms. The k-meshes have 36 to 64 points.", "The model leaves out anisotropy, which can hold a collinear order against a small gain.", "The Curie–Weiss temperature is much rougher than an ordering temperature, and can have the wrong sign where couplings compete.", "A coupling's neighbours are the number of such pairs that an atom of its first site has, on average.", "With the same couplings, quantum spins S would have mean-field and Curie–Weiss temperatures (S + 1)/S times as large as these classical ones.", "With a U the couplings and magnons may still be too strong. Classical spins order too low, which can hide that in the temperature.", "The remaining notes are on the crystal's structure and ground state.", "In our tests on oxides, the gap in r²SCAN with a U missed measured ones by 0.5 eV on average, and was about as often too wide as too narrow.", "r²SCAN+U can choose the wrong magnetic order, or give one to a crystal that really has none."], "caution": "Some of these results are doubtful; see the notes after them.", "values": {"curie_temperature_K": null, "mean_field_temperature_K": null, "curie_weiss_temperature_K": 33, "model_keeps_the_order": false, "magnon_bandwidth_meV": null, "mean_spins_with_what_they_induce_μB": {"Co": 3.0}, "chief_couplings": [{"pair": "Co–Co", "distance_Å": 2.81, "neighbours": 3, "J_meV": 4.07}, {"pair": "Co–Co", "distance_Å": 4.86, "neighbours": 6, "J_meV": 0.0}, {"pair": "Co–Co", "distance_Å": 5.61, "neighbours": 3, "J_meV": -1.22}]}, "structure": {"cell": {"a": 4.86, "c": 23.267}, "sites": [["Ba", "3a", 0, 0, 0], ["Co", "6c", 0, 0, 0.1703], ["P", "6c", 0, 0, 0.4256], ["O", "6c", 0, 0, 0.3605], ["O", "18f", 0.0116, 0.309, 0.5526]], "relaxed_in": "r²SCAN+U (U = 2.3 eV on Co)", "starting_structure": "a calculated one from the Materials Project"}, "ground_state": {"method": "r²SCAN+U", "program": "dft", "energy_above_hull_meV_per_atom": 0, "magnetic_order": "ferromagnetic", "kind_of_order_is_decided_in_this_method": false}, "notes_on_the_results": {"notes": ["They are fitted to E = −Σ J e·e over pairs of unit vectors, so a positive J favours parallel spins. There are 4 couplings, out to 7.9 Å, which take in those of longer bonds. Of the couplings, 1 is too small to tell from none, and taken as none. The fit has no separate term for 2 bonds within that reach, the shortest at 7.43 Å, so their couplings are either missing or taken in by others. The fit misses the energies by 0.00 meV per spin, where those energies span 8.5 meV per spin.", "All of one atom's couplings add up to: Co +8.55 meV.", "Cooled in UppASD, the model ends in a spiral or canted state, 0.08 meV per spin below this order. That gain is 1.8% of the cooled state's energy. In that state the Co–Co pairs at 2.81 Å that are parallel in this order have a mean cosine of +0.86, and the Co–Co pairs at 5.61 Å that are parallel in this order have a mean cosine of +0.49.", "In a classical Monte Carlo (UppASD) the cooled state orders at 1.8 K, against 34 K in mean field. Since that state isn't the collinear order that was calculated, neither of its temperatures is given as a value. In one direction its order has next to no stiffness, since its layers or chains are hardly coupled or since couplings cancel, and a lone layer or chain of such spins never quite orders. So the Monte Carlo's figure is only an estimate: the temperature at which the order spreads across the finite sample that was simulated, or across one of its layers. Whether and where the real crystal orders would depend on its anisotropy and on quantum fluctuations, which are left out.", "The remaining notes are on the crystal's structure and ground state.", "The crystal's relaxation began in space group P-1 with 13 atoms in the primitive cell, and ended within 0.03 Å of the higher symmetry of space group R-3.", "The magnetic order is undecided, since the lowest states are too close to rank with confidence."]}, "run_times": {"this_property": ["r²SCAN+U single point, 2 runs (13 atoms, 64 k-points, spin-polarised): 9 to 21 s each on 4 vCPUs.", "r²SCAN+U single point, 9 runs (26 atoms, spin-polarised): from 11 s to 21 s (both of those: 49 k-points) on 16 vCPUs, summing to 2.5 min.", "UppASD, classical Heisenberg Monte Carlo temperature scan with the model's ground state (2 spins and 12 couplings per cell, supercells of some thousands of spins): 35 s on 16 vCPUs (Intel Xeon).", "Together these used 51 vCPU-minutes."]}}